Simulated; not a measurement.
{"formula": "SrMgFe(PO4)2", "space_group": "P-1", "property": "relaxed structure and formation energy", "method": {"name": "r²SCAN+U (U = 2.5 eV on Fe)", "program": "dft", "known_error": "On oxides and halides with a U in our tests, it missed measured formation enthalpies by 0.03 eV per atom and volumes by 1% on average. Its competing phases and elements may have used any of our builds. Put on one zero, their energies agreed within 0.13 meV per atom in nine of ten, but about one magnetic run in fifty ended in another state."}, "notes": ["A learned potential took the relaxation's first steps, and DFT finished it. No distortion of lower symmetry was looked for, except any that an order of spins or orbitals brings, so the crystal may be unstable against one.", "The hull is built from a list of measured and predicted phases of these elements, in the same method. Most of those were relaxed by a learned potential and then loosely by DFT, which in a few left the potential's cell as it was.", "The energies of the metals with a U, and of O₂, F₂ and Cl₂, each have a shift that is fitted to measured formation enthalpies.", "A label such as P1 counts that element's sites, in the structure's order.", "Our list of phases has no other structure of this formula, so none was compared.", "The relaxed crystal is itself among the listed phases, one from the Materials Project.", "Its gap is called direct or indirect in the zone of the magnetic cell, which is twice as large as the crystal's primitive cell and folds its bands.", "In our tests on oxides, the gap in r²SCAN with a U missed measured ones by 0.5 eV on average, and was about as often too wide as too narrow.", "r²SCAN+U can choose the wrong magnetic order, or give one to a crystal that really has none."], "caution": "Some of these results are doubtful; see the notes after them.", "values": {"formation_energy_eV_per_atom": -2.779, "energy_above_hull_meV_per_atom": 8, "band_gap_eV": 3.33, "gap_is_direct": true, "least_direct_gap_eV": 3.33, "density_g_per_cm3": 3.84, "volume_Å3_per_atom": 11.89, "magnetic_order": "antiferromagnetic", "kind_of_order_is_decided_in_this_method": true, "net_moment_μB_per_formula_unit": 0.0, "dimensions_of_bonding": 3, "is_polar": false, "nearest_neighbours_Å": {"P–O": 1.51, "Fe–O": 1.99, "Mg–O": 2.02, "Sr–O": 2.49}, "neighbours": {"Sr": "8 O at 2.49 to 2.90 Å [1 more O at 3.37 Å]", "Mg": "6 O (4 at 2.02 to 2.08 and 2 at 2.41 to 2.46 Å)", "Fe": "6 O at 1.99 to 2.37 Å [FeO₆ octahedron, uneven bonds, angles 67 to 106°]", "P1 and P2": "4 O at 1.51 to 1.57 Å", "O1": "1 P at 1.55 Å, 2 Fe at 2.15 Å and 1 Sr at 2.90 Å", "O2": "1 P at 1.56 Å, 1 Fe at 1.99 Å and 1 Mg at 2.03 Å", "O3": "1 P at 1.54 Å, 1 Mg at 2.02 Å and 1 Sr at 2.69 Å", "O4": "1 P at 1.53 Å, 1 Fe at 2.07 Å (P–O–Fe 118°) and 1 Sr at 2.49 Å", "O5": "1 P at 1.51 Å and 2 Sr at 2.53 and 2.69 Å", "O6": "1 P at 1.54 Å, 1 Mg at 2.46 Å and 2 Sr at 2.54 and 2.58 Å", "O7": "1 P at 1.57 Å, 1 Mg at 2.08 Å, 1 Fe at 2.16 Å and 1 Sr at 2.86 Å", "O8": "1 P at 1.57 Å, 2 Mg at 2.06 and 2.41 Å and 1 Fe at 2.37 Å"}, "shortest_distances_of_other_pairs_Å": {"Fe–Fe": 3.04, "Mg–Fe": 3.33, "Mg–Mg": 3.42, "Sr–Fe": 3.48, "Sr–Mg": 3.63}, "lowest_mixture_of_other_formulas": [{"formula": "SrFe2(PO4)2", "space_group": "P2_1/c", "share_of_atoms": 0.5, "formation_energy_eV_per_atom": -2.526, "structure_is_from": "the Materials Project"}, {"formula": "Mg3(PO4)2", "space_group": "P2_1/c", "share_of_atoms": 0.333, "formation_energy_eV_per_atom": -2.946, "structure_is_from": "the Materials Project"}, {"formula": "Sr3(PO4)2", "space_group": "R-3m", "share_of_atoms": 0.167, "formation_energy_eV_per_atom": -3.253, "structure_is_from": "the Materials Project"}], "energy_above_that_mixture_meV_per_atom": 8}, "structure": {"cell": {"a": 5.528, "b": 6.667, "c": 9.347, "alpha": 109.94, "beta": 101.43, "gamma": 98.19}, "sites": [["Sr", "2i", 0.2441, 0.2013, 0.4461], ["Mg", "2i", 0.4978, 0.4084, 0.1498], ["Fe", "2i", 0.1318, 0.8448, 0.0557], ["P", "2i", 0.1123, 0.5774, 0.2671], ["P", "2i", 0.3414, 0.026, 0.8009], ["O", "2i", 0.117, 0.9493, 0.8606], ["O", "2i", 0.1251, 0.416, 0.1039], ["O", "2i", 0.1483, 0.4778, 0.7036], ["O", "2i", 0.1662, 0.8096, 0.2696], ["O", "2i", 0.2486, -0.0025, 0.63], ["O", "2i", 0.3321, 0.5469, 0.3818], ["O", "2i", 0.4577, 0.1138, 0.1825], ["O", "2i", 0.4794, 0.2683, 0.913]], "relaxed_in": "r²SCAN+U (U = 2.5 eV on Fe)", "before_relaxation": {"source": "a calculated one from the Materials Project", "space_group": "P-1", "cell": {"a": 5.589, "b": 6.789, "c": 9.505, "alpha": 110.22, "beta": 101.64, "gamma": 98.17}, "sites": [["Sr", "2i", 0.2432, 0.2008, 0.4474], ["Mg", "2i", 0.4966, 0.4014, 0.1479], ["Fe", "2i", 0.1304, 0.8451, 0.0557], ["P", "2i", 0.1108, 0.5787, 0.2665], ["P", "2i", 0.3452, 0.0258, 0.8022], ["O", "2i", 0.1221, 0.9508, 0.8622], ["O", "2i", 0.1276, 0.415, 0.106], ["O", "2i", 0.1518, 0.4765, 0.7078], ["O", "2i", 0.1614, 0.8078, 0.267], ["O", "2i", 0.2522, 0.0015, 0.6334], ["O", "2i", 0.3267, 0.553, 0.3851], ["O", "2i", 0.455, 0.115, 0.1851], ["O", "2i", 0.488, 0.2641, 0.9172]]}}, "notes_on_the_results": {"notes": ["Through its 8 O, Sr shares a face with 1 Fe, edges with 2 Sr, 2 Mg and 1 P, and corners with 1 Fe and 6 P. Through its 6 O, Mg shares edges with 2 Sr, 1 Mg and 1 P, and corners with 4 Fe and 4 P. Through its 6 O, Fe shares a face with 1 Sr, edges with 1 Fe and 1 P, and corners with 1 Sr, 4 Mg and 4 P. Through its 4 O, P1 shares an edge with 1 Mg, and corners with 4 Sr, 1 Mg and 2 Fe. Through its 4 O, P2 shares edges with 1 Sr and 1 Fe, and corners with 2 Sr, 3 Mg and 2 Fe.", "The formation energy is relative to fcc Sr (ferromagnetic in r²SCAN, unlike the real metal; the moments lower that metal by about 8 meV per Sr atom), hcp Mg, Fe's fitted energy, black P (measured enthalpies usually start from red P or else from white P, which lies higher) and O₂'s fitted energy.", "Occupations of the d shells' natural orbitals, out of 1 for each spin, with U = 2.5 eV on Fe: Fe, majority 1.00 × 3, 0.99 × 2 and minority 0.99, 0.11, 0.08, 0.04, 0.03.", "The electrons with a U may settle in several states, and this is the lowest that a search found in this cell."]}, "run_times": {"relaxation_and_ground_state": ["The learned potential PET-OMat, first guess at the structure, which DFT may not use (26 atoms): 8 s on 4 vCPUs (AMD EPYC).", "r²SCAN+U single point, 29 runs (spin-polarised): from 11 s (26 atoms, 36 k-points) to 79 s (52 atoms, 80 k-points) on 16 vCPUs (AMD EPYC), summing to 11 min.", "r²SCAN+U single point (26 atoms, 36 k-points, light settings): 15 s on 4 vCPUs (AMD EPYC).", "r²SCAN+U search for the lowest filling of the orbitals (26 atoms, 12 k-points, spin-polarised, light settings): 96 s on 4 vCPUs (AMD EPYC).", "r²SCAN+U search for the lowest filling of the orbitals (52 atoms, 8 k-points, spin-polarised, light settings): 22 s on 16 vCPUs (AMD EPYC).", "r²SCAN+U relaxation (26 atoms, 36 k-points, spin-polarised, 7 steps): 28 s on 16 vCPUs (AMD EPYC).", "r²SCAN+U single point with band energies, 2 runs (52 atoms, 80 k-points, spin-polarised): 81 s (bands at 15 k-points) and 3.8 min (bands at 106 k-points) on 16 vCPUs (AMD EPYC).", "Together these used 4.7 vCPU-hours."]}}